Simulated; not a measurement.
{"series": "Loss of Me from MMe3(OMe) as a radical, in the gas", "what_changes": "the central atom, M", "about": "These values are gathered from the members' own records, and the series may have further members that aren't given here. A pair of members is compared in the methods that have both. The methods disagree on it if two put it in opposite orders, each by more than any stated margin, and it's otherwise too close to tell if one is within that margin. Signs are counted likewise. A percentage is null where the mean size is within the margin. Agreement between methods doesn't show that they're right.", "quantities": [{"quantity": "the reaction's enthalpy at 298 K, in kJ/mol", "methods_and_checks": ["Single points, in Gaussian bases, on PBE0-D3(BJ) structures, with shared vibrational and spin–orbit terms. CCSD(T) is in a triple-zeta basis, with MP2's correction to quadruple zeta. A member may never have been made. The check that follows covers only the members that are marked as within it. On 36 measured main-group bond enthalpies (nearly all to H, halogens or alkyls, and none of them to Ga or In), ωB97M-V is off by a mean of 10 kJ/mol (3.1%), and passes the marks that were set beforehand."], "members": [{"member": "SiMe3(OMe)", "note": "It's within the check.", "ωB97M-V": 399.0, "PBE0-D3(BJ)": 376.0, "r²SCAN-D4": 359.8, "ωB97M(2)": 396.2, "CCSD(T)": 388.4}, {"member": "GeMe3(OMe)", "note": "It's within the check.", "ωB97M-V": 334.2, "PBE0-D3(BJ)": 325.2, "r²SCAN-D4": 306.6, "ωB97M(2)": 340.9, "CCSD(T)": 338.4}, {"member": "SnMe3(OMe)", "note": "It's within the check.", "ωB97M-V": 288.8, "PBE0-D3(BJ)": 278.3, "r²SCAN-D4": 257.3, "ωB97M(2)": 293.1, "CCSD(T)": 289.9}], "agreement": {"margin": 4.0, "all methods": {"on_each_member's_sign": {"agree": 3, "disagree": 0}, "on_each_pair's_order": {"agree": 3, "disagree": 0}}, "PBE0-D3(BJ) against ωB97M-V": {"on_each_member's_sign": {"agree": 3, "disagree": 0}, "on_each_pair's_order": {"agree": 3, "disagree": 0}, "mean_difference": -14.2, "mean_absolute_difference_as_percent_of_the_mean_size": 4.2, "mean_absolute_difference_in_changes_between_members_as_percent_of_their_mean_size": 12.7}, "r²SCAN-D4 against ωB97M-V": {"on_each_member's_sign": {"agree": 3, "disagree": 0}, "on_each_pair's_order": {"agree": 3, "disagree": 0}, "mean_difference": -32.8, "mean_absolute_difference_as_percent_of_the_mean_size": 9.6, "mean_absolute_difference_in_changes_between_members_as_percent_of_their_mean_size": 10.5}, "ωB97M(2) against ωB97M-V": {"on_each_member's_sign": {"agree": 3, "disagree": 0}, "on_each_pair's_order": {"agree": 3, "disagree": 0}, "mean_difference": 2.73, "mean_absolute_difference_as_percent_of_the_mean_size": 1.4, "mean_absolute_difference_in_changes_between_members_as_percent_of_their_mean_size": 8.6}, "CCSD(T) against ωB97M-V": {"on_each_member's_sign": {"agree": 3, "disagree": 0}, "on_each_pair's_order": {"agree": 3, "disagree": 0}, "mean_difference": -1.77, "mean_absolute_difference_as_percent_of_the_mean_size": 1.6, "mean_absolute_difference_in_changes_between_members_as_percent_of_their_mean_size": 13.4}}}, {"quantity": "the length of the bond that breaks, in Å", "methods_and_checks": ["Relaxed in PBE0-D3(BJ), in the DFT code. On 33 measured gas-phase bond lengths, PBE0-D3(BJ) is off by a mean of 0.009 Å (0.5%), and passes the marks that were set beforehand."], "members": [{"member": "SiMe3(OMe)", "PBE0-D3(BJ)": 1.871}, {"member": "GeMe3(OMe)", "PBE0-D3(BJ)": 1.947}, {"member": "SnMe3(OMe)", "PBE0-D3(BJ)": 2.142}]}]}